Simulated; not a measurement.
{"formula": "La2GaP", "space_group": "Cmcm", "property": "electric field gradients and quadrupole couplings", "method": {"name": "r²SCAN+rVV10", "program": "dft", "known_error": "In our tests on 74 crystals, 83 quadrupole couplings of various elements lay typically 10% from the measured ones, and within 25% four times in five, though small ones can be far off."}, "notes": ["The gradients are for atoms at rest. Vzz is the tensor's principal value of largest size. A coupling is the size of eQVzz/h, for the isotope's tabulated quadrupole moment Q (Stone, IAEA, INDC(NDS)-0833, 2021). A site's number counts its element's sites in the structure's order."], "caution": "Some of these results are doubtful; see the notes after them.", "structure": {"cell": {"a": 4.361, "b": 24.527, "c": 4.233}, "sites": [["La", "4c", 0, 0.0689, 0.25], ["La", "4c", 0, 0.3095, 0.25], ["Ga", "4c", 0, 0.4687, 0.25], ["P", "4c", 0, 0.1891, 0.25]], "relaxed_in": "r²SCAN+rVV10", "starting_structure": "a calculated one from the Alexandria database"}, "values": {"sites": {"La1": {"Vzz_1e21_V_per_m2": -7.2, "asymmetry": 0.21, "isotope": "139La", "quadrupole_coupling_size_MHz": 35.9, "highest_NQR_line_MHz": 7.65}, "La2": {"Vzz_1e21_V_per_m2": 7.74, "asymmetry": 0.18, "isotope": "139La", "quadrupole_coupling_size_MHz": 38.5, "highest_NQR_line_MHz": 8.23}, "Ga": {"Vzz_1e21_V_per_m2": -3.05, "asymmetry": 0.38, "Vzz_axis": "along a", "isotope": "69Ga", "quadrupole_coupling_size_MHz": 12.6, "highest_NQR_line_MHz": 6.45}, "P": {"Vzz_1e21_V_per_m2": -0.74, "asymmetry": 0.23}}}, "ground_state": {"method": "r²SCAN+rVV10", "program": "dft", "energy_above_hull_meV_per_atom": 15, "magnetic_order": "none"}, "notes_on_the_results": {"notes": ["By Löwdin's projections, Ga's p orbital along the axis of Vzz holds 0.86 electrons, and the two across it 0.79 each on average. These counts move charge from anions to cations, so they compare only between sites with like neighbours, and to about 0.03 electron. In our tests an imbalance of under 0.2 electron followed the gradient poorly.", "At La1, La2 and P, a coarser mesh of k-points may change the gradient by up to a quarter, or by 0.04 × 10²¹ V/m² where it is small."]}, "run_times": {"this_property": ["r²SCAN+rVV10 single point with electric field gradients, 2 runs (8 atoms): 17 s (810 k-points) and 21 s (1,760 k-points) on 16 vCPUs (AMD EPYC).", "r²SCAN+rVV10 single point (8 atoms, 384 k-points): 34 s on 4 vCPUs (AMD EPYC).", "Together these used 12 vCPU-minutes."]}}